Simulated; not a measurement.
{"formula": "C9H10BrNO", "space_group": "Cc", "property": "spin–orbit splittings at the band edges", "method": {"name": "r²SCAN with spin–orbit coupling", "program": "dft", "known_error": "In our tests on 11 semiconductors with no atom heavier than tellurium, r²SCAN's split-off energies were typically 5% under the measured ones (in Carrier and Wei, arXiv:cond-mat/0403409), while its gaps are usually too narrow, and its spin splittings have had only one test against measurement (Sakano et al., arXiv:1205.3005)."}, "notes": ["The bands, and so the gap, were made self-consistent with spin–orbit coupling, with no atom moved.", "Coordinates of k are in the reciprocal axes of the conventional cell.", "The remaining notes are on the crystal's structure and ground state.", "In a crystal of molecules, the gap in r²SCAN+rVV10 was typically 35 to 45% narrower than by G₀W₀ in our tests."], "structure": {"cell": {"a": 22.227, "b": 5.827, "c": 7.222, "beta": 107.22}, "sites": [["C", "4a", 0, 0.036, 0], ["C", "4a", 0.022, 0.4537, 0.8454], ["C", "4a", 0.06, 0.0843, 0.9886], ["C", "4a", 0.0701, 0.2933, 0.9108], ["C", "4a", 0.27, 0.1619, 0.5915], ["C", "4a", 0.2836, 0.314, 0.4371], ["C", "4a", 0.3892, 0.3684, 0.4557], ["C", "4a", 0.4507, 0.3068, 0.4355], ["C", "4a", 0.4624, 0.0971, 0.3573], ["H", "4a", 0.0313, 0.3849, 0.2845], ["H", "4a", 0.098, 0.0386, 0.5382], ["H", "4a", 0.2229, 0.2056, 0.6012], ["H", "4a", 0.2447, 0.2959, 0.3028], ["H", "4a", 0.2693, -0.0183, 0.5471], ["H", "4a", 0.2867, 0.4941, 0.4831], ["H", "4a", 0.3301, 0.043, 0.8249], ["H", "4a", 0.3863, 0.4639, 0.021], ["H", "4a", 0.4245, 0.0264, 0.8058], ["H", "4a", 0.4911, 0.3734, 0.0601], ["O", "4a", 0.3161, 0.1974, 0.7713], ["N", "4a", 0.3411, 0.2393, 0.4004], ["Br", "4a", 0.1508, 0.3596, 0.8853]], "relaxed_in": "r²SCAN+rVV10", "starting_structure": "a measured one from the Crystallography Open Database"}, "values": {"r²SCAN_gap_without_the_coupling_eV": 3.18, "r²SCAN_gap_with_the_coupling_eV": 3.17, "valence_top_at": "near k = (0.33, 0, −0.42)", "conduction_bottom_at": "near k = (0.33, 0, 0.04)", "valence_spin_splitting_meV": 5, "conduction_spin_splitting_meV": 0}, "ground_state": {"method": "r²SCAN+rVV10", "program": "dft", "energy_above_hull_meV_per_atom": 261, "magnetic_order": "none"}, "notes_on_the_results": {"notes": ["Without the coupling, neither edge is a threefold level that lies clear of the other bands, so no split-off energy is given.", "Spins at the valence edge: the band's two branches lie 4.6 meV apart. The edge lies 0.141 Å⁻¹ from the zone-boundary point k = (0, 0, 0.5), where time reversal makes them meet, and 35 meV higher than the band there. That is more than the splitting, so the edge has been moved by something else, and no linear coefficient describes it.", "Spins at the conduction edge: the band's two branches lie within 1 meV of each other. The edge lies 0.116 Å⁻¹ from Γ, where time reversal makes them meet, and 1.9 meV lower than the band there. That is more than the splitting, so the edge has been moved by something else, and no linear coefficient describes it.", "The remaining notes are on the crystal's structure and ground state.", "Its volume ends 5% smaller than in the measured structure from which it began. The calculation leaves out thermal and zero-point expansion."]}, "run_times": {"this_property": ["r²SCAN single point (44 atoms, 24 k-points): 14 s on 4 vCPUs (AMD EPYC).", "r²SCAN single point (44 atoms, 100 k-points): 15 s on 16 vCPUs (AMD EPYC).", "r²SCAN single point with band energies, 3 runs (44 atoms, 24 k-points): from 9 s (bands at 10 k-points) to 12 s (bands at 41 k-points) on 16 vCPUs (AMD EPYC), summing to 31 s.", "r²SCAN+SOC single point with band energies (44 atoms, 24 k-points, with a search for the band edges over many further k-points): 1.9 min on 16 vCPUs (AMD EPYC).", "Together these used 44 vCPU-minutes."]}}